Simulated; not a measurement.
{"formula": "Ru2B3", "space_group": "P6_3/mmc", "property": "vacancy", "of": {"defect": "Ru vacancy", "charge": 0}, "method": {"name": "r²SCAN supercell, relaxed in a fixed cell", "program": "dft", "known_error": "In 25 pure metals the vacancy's energy was 0.3 eV from the measured one on average and up to 1.1 eV off; no alloy or metallic compound was checked, and of magnetic compounds only two oxides, whose O vacancies were 0.3 and 0.9 eV too high."}, "notes": ["It is in a supercell of 90 atoms that repeats every 8.7 Å.", "In the compound the chemical potential of Ru is at most its element's, and wherever it is lower, the vacancy costs less by as much."], "values": {"formation_energy_with_its_atom_put_in_its_element_eV": 3.9, "the_same_with_no_atom_moved_eV": 4.23, "element_as": "hcp Ru (space group P6_3/mmc)", "change_of_net_moment_muB": 0.0}, "structure": {"cell": {"a": 2.907, "c": 12.769}, "sites": [["Ru", "4f", "1/3", "2/3", 0.64], ["B", "2c", "1/3", "2/3", 0.25], ["B", "4f", "1/3", "2/3", 0.0307]], "relaxed_in": "r²SCAN", "starting_structure": "a measured one from the Crystallography Open Database"}, "ground_state": {"method": "r²SCAN", "program": "dft", "energy_above_hull_meV_per_atom": 0, "magnetic_order": "none"}, "notes_on_the_results": {"notes": ["Relaxing moves the nearest atoms: 7 B by 0.03 to 0.14 Å inwards.", "A learned potential (PET-OMat) gave DFT its first guess, and found no other low minimum by pushing the atoms around this vacancy."]}, "run_times": {"this_property": ["The learned potential PET-OMat, relaxations of a supercell with a vacancy (89 atoms, 1 defect position): 38 s on 16 vCPUs (Intel Xeon).", "r²SCAN relaxation in a fixed cell, 2 runs (3×3×3 k-mesh): 2.6 min (90 atoms, 4 steps) and 8.2 min (89 atoms, 5 steps) on 16 vCPUs.", "r²SCAN single point, 4 runs (89 atoms): from 28 s (3×3×3 k-mesh) to 4.1 min (3×3×3 k-mesh, spin-polarised) on 16 vCPUs (AMD EPYC), summing to 10 min.", "r²SCAN single point, 2 runs (10 atoms): 8 s (243 k-points) and 11 s (2,205 k-points) on 4 vCPUs (Intel Xeon).", "Together these used 5.8 vCPU-hours.", "Its runs, timed or not, include those on the perfect crystal, but not any shared ones behind its element's energy."]}}